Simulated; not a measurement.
{"formula": "Rb2MnCl5", "space_group": "I4mm", "property": "magnetocrystalline anisotropy and orbital moments", "method": {"name": "r²SCAN with spin–orbit coupling, in the projected form, by second variation", "program": "dft", "known_error": "Our tests hardly cover such a crystal, and so don't give its error. r²SCAN has no unique form for spins that can tilt. On 60 random magnets with small cells, in the DFT code but with older PAW data and coarser k-meshes, the spin–orbit part in its multicollinear form, which we trust less, differed from the projected form's by a median of 21%, and had the other sign for 6. In the projected form, second variation came within 10% of self-consistent runs for 56 of the 58 of those that had both."}, "notes": ["The anisotropy is for 0 K, and includes the dipolar energy. We haven't tested the orbital moments against measurements.", "An element's sites are numbered as they come in the structure.", "The remaining notes are on the crystal's structure and ground state.", "In our tests on five chlorides and bromides, the gap in r²SCAN with a U was up to 1.5 eV too narrow.", "r²SCAN+U+rVV10 can choose the wrong magnetic order, or give one to a crystal that really has none."], "caution": "Some of these results are doubtful; see the notes after them.", "values": {"anisotropy_constant_MJ_per_m3": 0.18, "anisotropy_energy_meV_per_magnetic_atom": 0.27, "easy_axis": "c", "direction_is_clear_of_the_known_error": null, "spin_magnetisation_T": 0.2, "orbital_moments_μB": {"spins along c": {"Mn": -0.007, "Cl1": 0.0}, "spins along a": {"Mn": 0.006, "Cl1": 0.002}}}, "structure": {"cell": {"a": 7.118, "c": 9.364}, "sites": [["Rb", "4b", 0, 0.5, 0], ["Mn", "2a", 0, 0, 0.2184], ["Cl", "2a", 0, 0, 0.9679], ["Cl", "8c", 0.226, 0.226, 0.2554]], "relaxed_in": "r²SCAN+U+rVV10 (U = 1.7 eV on Mn)", "starting_structure": "a calculated one from the Alexandria database"}, "ground_state": {"method": "r²SCAN+U+rVV10", "program": "dft", "energy_above_hull_meV_per_atom": 34, "magnetic_order": "ferromagnetic"}, "notes_on_the_results": {"notes": ["These values may be far off, even in sign, since it is an insulator whose Mn has 4 of one spin's d orbitals, and none of the other's, over 80% full.", "Spin–orbit coupling is added to the collinear state by second variation. In r²SCAN the spin moments within atomic spheres are Mn 3.58, Cl1 0.09 μB. This calculation leaves out the U, so its moments and gap differ from the ground state's. Without spin–orbit coupling, and on a rough k-mesh, the gap is about 0.9 eV.", "The easy axis comes out as c. Spins at right angles to it, along a, cost 0.265 meV per magnetic atom more, so K = 0.179 MJ/m³, to within about 0.003 from the k-points and their smearing. In our tests on insulators semilocal functionals have missed by as much as this K, so which direction is easiest is in some doubt.", "In meV per magnetic atom, the energy along a less that along c is made of +0.258 from spin–orbit coupling in second variation and +0.007 from the dipolar fields between the atoms (without a sample's shape). Half the change in each element's spin–orbit energy is Rb −0.001, Mn +0.370, Cl −0.108. That splits what two elements cause together equally between them, and would add up to the first part if second order were exact.", "Orbital moments are means over a site's atoms, projected on orthogonalised (Löwdin) atomic orbitals, in second variation, and positive where parallel to the atom's spin.", "The anisotropy field 2|K|/M would be 2.29 T and the hardness 2.41, but no field, magnetic hardness or energy product is given as a value where μ₀M is under 0.2 T.", "The dipolar part is summed over the spin density of the run without spin–orbit coupling. It leaves out each atom's field on itself, taking an atom to be all the points that lie nearest to it. With touching spheres as the atoms, it would be +0.015 meV per magnetic atom, in place of +0.007.", "In its projected form, r²SCAN sees the spin density only along the direction that is being tested, so a tilt of the spins away from that direction has no exchange field.", "The finest k-mesh has 600 points, with a smearing of 0.05 eV. The directions are compared by their free energies at that smearing. The PAW data and the cutoff, of 528 eV, are the defaults of the DFT code."]}, "run_times": {"this_property": ["r²SCAN single point (8 atoms, 75 k-points, spin-polarised): 22 s on 4 vCPUs (Intel Xeon).", "NumPy and SciPy, dipolar sum over the spin density: 8 s on 4 vCPUs (Intel Xeon).", "r²SCAN single point with force-theorem magnetic anisotropy, continued from the converged state (8 atoms, 75 k-points, 600-point k-mesh for the non-self-consistent bands, spin-polarised): 1.9 min on 4 vCPUs (Intel Xeon).", "Together these used 9.6 vCPU-minutes."]}}